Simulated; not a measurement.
{"formula": "Sr2CoScPO3", "space_group": "P4/nmm", "property": "plasma frequency and Fermi velocity", "method": {"name": "r²SCAN", "program": "The DFT code and BoltzTraP2 26.3.1", "known_error": "In our tests on 28 metals, its plasma frequencies missed the measured ones by 13% in the median and were mostly too high, most of all in the magnets Fe and FeSn, at 1.7 and 2.6 times the measured."}, "notes": ["BoltzTraP2 interpolated the bands from 1377 irreducible k-points. The sums over the Fermi surface are at 300 K, without spin–orbit coupling. The plasma frequency is Drude's, unscreened. All electrons are taken to have one mean free path λ, which isn't calculated. Correlations that make electrons heavier are left out.", "These are the figures of the magnetic order that is given, and can change much with that order.", "The remaining notes are on the crystal's structure and ground state.", "Without a U, r²SCAN can turn an insulating oxide or halide with moments into a metal.", "r²SCAN can give a metal moments that are too large, or that the real one lacks, and can choose the wrong order."], "caution": "Some of these results are doubtful; see the notes after them.", "structure": {"origin_choice": 2, "cell": {"a": 4, "c": 15.38}, "sites": [["Sr", "2c", 0.25, 0.25, 0.1771], ["Sr", "2c", 0.25, 0.25, 0.4117], ["Co", "2a", 0.75, 0.25, 0], ["Sc", "2c", 0.25, 0.25, 0.698], ["P", "2c", 0.25, 0.25, 0.9337], ["O", "2c", 0.25, 0.25, 0.5688], ["O", "4f", 0.75, 0.25, 0.279]], "relaxed_in": "r²SCAN", "starting_structure": "a calculated one from the Open Quantum Materials Database"}, "values": {"plasma_frequency_eV": 2.48, "rms_fermi_velocity_1e5_m_per_s": 5.79, "resistivity_times_mean_free_path_1e-16_ohm_m2": 46.5, "lowest_plasma_frequency_eV": 0.05, "highest_plasma_frequency_eV": 3.04, "resistivity_times_mean_free_path_along_best_axis_1e-16_ohm_m2": 31.0, "resistivity_times_mean_free_path_along_worst_axis_1e-16_ohm_m2": null, "spin_polarisation_of_current_percent": 45}, "ground_state": {"method": "r²SCAN", "program": "dft", "energy_above_hull_meV_per_atom": 0, "magnetic_order": "ferromagnetic", "kind_of_order_is_decided_in_this_method": false}, "notes_on_the_results": {"notes": ["The plasma frequency is 3.04 eV in the ab plane and 0.05 along c, with a root mean square of 2.48.", "The resistivity times λ is 31.0 × 10⁻¹⁶ Ω m² in the ab plane and over 100000 along c, with a harmonic mean of 46.5. A product of over 999 isn't given as a value, since it is only rough, and the k-mesh's noise can make it far too low.", "The mean plasma frequency is 2.11 eV for the majority spin and 1.30 eV for the minority spin, which add in squares. In these sums the two spins have 0.07 and 0.03 states per eV and atom, with root-mean-square velocities of 5.98 and 5.35 × 10⁵ m/s. With one relaxation time, the current's spin polarisation is 45%, in favour of the majority spin.", "A plasma frequency under 0.2 eV may be mostly the k-mesh's noise.", "The remaining notes are on the crystal's structure and ground state.", "The magnetic order is undecided, since the lowest states are too close to rank with confidence."]}, "run_times": {"this_property": ["r²SCAN single point with band energies, 11 runs (16 atoms, 392 k-points, spin-polarised): from 27 s (bands at 90 k-points) to 2.4 min (bands at 540 k-points) on 16 vCPUs, summing to 14 min.", "BoltzTraP2, band interpolation and Boltzmann transport, 5 runs (16 atoms, 9 bands): from 3 s (225 irreducible k-points) to 13 s (1,377 irreducible k-points) on 4 vCPUs (AMD EPYC), summing to 30 s.", "Together these used 3.9 vCPU-hours."]}}